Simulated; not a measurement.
{"formula": "SrAg9Zn3", "space_group": "C2/m", "property": "plasma frequency and Fermi velocity", "method": {"name": "r²SCAN", "program": "The DFT code and BoltzTraP2 26.3.1", "known_error": "In our tests on 28 metals, its plasma frequencies missed the measured ones by 13% in the median and were mostly too high, most of all in the magnets Fe and FeSn, at 1.7 and 2.6 times the measured."}, "notes": ["BoltzTraP2 interpolated the bands from 15810 irreducible k-points. The sums over the Fermi surface are at 300 K, without spin–orbit coupling. The plasma frequency is Drude's, unscreened. All electrons are taken to have one mean free path λ, which isn't calculated. Correlations that make electrons heavier are left out."], "values": {"plasma_frequency_eV": 6.0, "rms_fermi_velocity_1e5_m_per_s": 8.86, "resistivity_times_mean_free_path_1e-16_ohm_m2": 12.7, "lowest_plasma_frequency_eV": 5.8, "highest_plasma_frequency_eV": 6.22, "resistivity_times_mean_free_path_along_best_axis_1e-16_ohm_m2": 11.7, "resistivity_times_mean_free_path_along_worst_axis_1e-16_ohm_m2": 13.8}, "structure": {"cell": {"a": 5.267, "b": 13.549, "c": 7.034, "beta": 109.4}, "sites": [["Sr", "2a", 0, 0, 0], ["Ag", "2c", 0, 0, 0.5], ["Ag", "8j", 0.0946, 0.3874, 0.2207], ["Ag", "8j", 0.1552, 0.1792, 0.3471], ["Zn", "2d", 0, 0.5, 0.5], ["Zn", "4e", 0.25, 0.25, 0]], "relaxed_in": "r²SCAN", "starting_structure": "a calculated one from the Alexandria database"}, "ground_state": {"method": "r²SCAN", "program": "dft", "energy_above_hull_meV_per_atom": 0, "magnetic_order": "none"}, "notes_on_the_results": {"notes": ["The plasma frequency is 6.22 eV at 18° from c, 5.98 at 18° from the normal to the bc plane and 5.80 along b, with a root mean square of 6.00. On their own k-mesh, these sums have 0.32 states per eV and atom at the Fermi level.", "The resistivity times λ is 11.7 × 10⁻¹⁶ Ω m² at 11° from [10−1], 12.7 at 6° from [101] and 13.8 along b, with a harmonic mean of 12.7."]}, "run_times": {"this_property": ["r²SCAN single point with band energies, 37 runs (13 atoms, 240 k-points): from 20 s (bands at 114 k-points) to 52 s (bands at 833 k-points) on 16 vCPUs (AMD EPYC), summing to 24 min.", "BoltzTraP2, band interpolation and Boltzmann transport, 4 runs (13 atoms, 6 bands): from 8 s (266 irreducible k-points) to 34 s (1,918 irreducible k-points) on 4 vCPUs (AMD EPYC), summing to 64 s.", "BoltzTraP2, band interpolation and Boltzmann transport, 2 runs (13 atoms, 6 bands): 73 s (5,392 irreducible k-points) and 15 min (15,810 irreducible k-points) on 32 vCPUs.", "Together these used 15 vCPU-hours."]}}